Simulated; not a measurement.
{"formula": "ZnIn2Te4", "space_group": "I-42m", "property": "infrared spectrum", "method": {"name": "r²SCAN+rVV10, from the harmonic vibrations at Γ and the Born charges, with the response to a field in r²SCAN", "program": "dft", "known_error": "In our tests of r²SCAN on 200 measured infrared and Raman lines of 41 crystals, half of the frequencies were within 1.6% and nine in ten within 7%, soft ones worst, but no intensity was compared with a measurement."}, "notes": ["By symmetry, the optical modes are 2A1 + 2B1, seen in Raman spectra alone; 3B2 + 5E, seen in both Raman and infrared spectra; and A2, seen in neither.", "Only a few kinds of bond are examined in naming a mode's motion, so it may also stretch others.", "The lines are at their harmonic, transverse frequencies. Stability away from Γ wasn't calculated. Intensities are areas, averaged over directions and for a mole of the formula as it's written. A relative one has the largest as 100, and is null where symmetry forbids the line. Brackets give the direction of the field that is absorbed. Only the main shares of the kinetic energy are given.", "The values leave out spin–orbit coupling.", "The remaining notes are on the crystal's structure and ground state.", "Without spin–orbit coupling, a narrow gap in r²SCAN+rVV10 of a compound of Sb, Te, Hg or Tl can be too wide as well as too narrow.", "With spin–orbit coupling a gap in r²SCAN+rVV10 is usually too narrow, so it needn't be nearer the real one than the gap without."], "structure": {"cell": {"a": 6.195, "c": 12.246}, "sites": [["Zn", "2a", 0, 0, 0], ["In", "4d", 0, 0.5, 0.25], ["Te", "8i", 0.2363, 0.2363, 0.3927]], "relaxed_in": "r²SCAN+rVV10", "starting_structure": "a calculated one from the Alexandria database"}, "values": {"infrared_active_lines": 8, "strongest_line_cm-1": 160, "its_intensity_km_per_mol": 450, "total_intensity_km_per_mol": 961, "highest_polar_longitudinal_frequency_cm-1": 196, "lines": [{"frequency_cm-1": 50, "symmetry": "E (⊥ c)", "relative_intensity": 2, "raman_active": true, "kinetic_energy": "Te 63%, In 25%"}, {"frequency_cm-1": 59, "symmetry": "B1", "relative_intensity": null, "raman_active": true, "kinetic_energy": "In 57%, Te 43%"}, {"frequency_cm-1": 69, "symmetry": "E (⊥ c)", "relative_intensity": 0, "raman_active": true, "kinetic_energy": "Te 54%, In 40%"}, {"frequency_cm-1": 79, "symmetry": "B2 (∥ c)", "relative_intensity": 3, "raman_active": true, "kinetic_energy": "Te 66%, Zn 33%"}, {"frequency_cm-1": 99, "symmetry": "A1", "relative_intensity": null, "raman_active": true, "kinetic_energy": "Te 100%"}, {"frequency_cm-1": 131, "symmetry": "A2", "relative_intensity": null, "raman_active": false, "kinetic_energy": "Te 100%", "motion": "stretches In–Te"}, {"frequency_cm-1": 136, "symmetry": "A1", "relative_intensity": null, "raman_active": true, "kinetic_energy": "Te 100%"}, {"frequency_cm-1": 145, "symmetry": "B2 (∥ c)", "relative_intensity": 29, "raman_active": true, "kinetic_energy": "Zn 56%, Te 44%", "motion": "stretches Zn–Te"}, {"frequency_cm-1": 159, "symmetry": "E (⊥ c)", "relative_intensity": 8, "raman_active": true, "kinetic_energy": "In 57%, Te 41%", "motion": "stretches In–Te"}, {"frequency_cm-1": 160, "symmetry": "E (⊥ c)", "relative_intensity": 100, "raman_active": true, "kinetic_energy": "Te 50%, In 50%", "motion": "stretches In–Te"}, {"frequency_cm-1": 174, "symmetry": "E (⊥ c)", "relative_intensity": 35, "raman_active": true, "kinetic_energy": "Zn 71%, Te 29%", "motion": "stretches Zn–Te"}, {"frequency_cm-1": 181, "symmetry": "B1", "relative_intensity": null, "raman_active": true, "kinetic_energy": "Te 57%, In 43%", "motion": "stretches In–Te"}, {"frequency_cm-1": 183, "symmetry": "B2 (∥ c)", "relative_intensity": 37, "raman_active": true, "kinetic_energy": "In 71%, Te 26%", "motion": "stretches In–Te"}]}, "ground_state": {"method": "r²SCAN+rVV10", "program": "dft", "energy_above_hull_meV_per_atom": 0, "magnetic_order": "none"}, "notes_on_the_results": {"notes": ["The Born charges, as means over directions and each element's atoms, are 2.02 for Zn, 2.79 for In and −1.90 for Te. A line's dipole needn't follow from the mean Born charges, since their principal values run from −2.56 to −0.94 for Te."]}, "run_times": {"this_property": ["r²SCAN+rVV10 finite-difference Γ-point phonons with their ground state (7 atoms, 5×5×5 k-mesh): 30 s on 16 vCPUs (AMD EPYC).", "r²SCAN DFPT permittivity and Born charges with their ground state (7 atoms, 5×5×5 k-mesh, 7×7×7 k-mesh for the density and further k-points of its own for the field's response): 39 s on 16 vCPUs (AMD EPYC).", "Together these used 18 vCPU-minutes."]}}